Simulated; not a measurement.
{"formula": "YbCuSi", "space_group": "P6_3/mmc", "property": "surface energy and work function", "of": {"face": "(0 0 0 1)", "termination": "half a plane of Yb, with CuSi at 1.96 Å beneath it as cut"}, "method": {"name": "r²SCAN on a slab", "program": "dft", "known_error": "In our r²SCAN tests on four faces of Fe and Ni, work functions were 0.25 to 1.0 eV too low, and Fe's mean surface energy matched measurement; other magnets' are untested."}, "notes": ["The slab was started in the crystal's magnetic order, and no other was tried at the face.", "Its f electrons can settle in other orbitals than the crystal's, which isn't checked directly. In our tests that moved a metal's surface energy by about 0.1 J/m², and made an oxide's far too high.", "The surface stress is rough: in our test on one face of a metal, it went from 0.8 to 1.9 N/m with the mesh and the thickness.", "The moments are sizes, for each element's outermost atoms, however deep those lie. Each is within a sphere whose radius is about 0.4 of its atom's shortest bond, so a change in that bond at the face changes the value by that alone.", "The cut leaves half of one plane on each side, and a face that ends in a whole plane can have very different values.", "The cut breaks 21.0 Yb–Cu (3.05 Å) and 21.0 Yb–Si (3.05 Å) bonds per nm², for the two new faces together.", "The slab is bare and stoichiometric. A learned potential (PET-OMat) chose its cut and starting positions, from which r²SCAN relaxed it, with its middle held. A reconstruction may have been missed, and no other thickness was tried.", "The values leave out spin–orbit coupling.", "The remaining notes are on the crystal's structure and ground state.", "r²SCAN binds trivalent Yb too weakly, by about 0.6 eV for each Yb atom beyond its usual error, and divalent YbCl₂ by 0.4, in our tests against measurement. It also puts Yb's filled 4f levels too high, which narrows the gap of a compound of divalent Yb or closes it."], "caution": "The crystal's structure or ground state is in some doubt; see the notes after the results.", "values": {"surface_energy_J_per_m2": 1.47, "work_function_eV": 2.21, "tensile_surface_stress_averaged_over_directions_N_per_m": 0.0, "outer_atoms_move_out_from_slab_middle_A": {"Yb": -0.27}, "moment_within_spheres_of_topmost_atoms_μB": {"Yb": 0.03}, "their_moment_within_spheres_in_the_crystal_μB": {"Yb": 0.4}}, "structure": {"cell": {"a": 4.059, "c": 7.824}, "sites": [["Yb", "2a", 0, 0, 0], ["Cu", "2c", "1/3", "2/3", 0.25], ["Si", "2d", "1/3", "2/3", 0.75]], "relaxed_in": "r²SCAN", "starting_structure": "a measured one from the Crystallography Open Database", "slab": {"atoms": 24, "thickness_A": 15.6, "surface_cell": {"a": 4.06, "b": 7.03, "gamma": 90.0}}}, "ground_state": {"method": "r²SCAN", "program": "dft", "energy_above_hull_meV_per_atom": 0, "magnetic_order": "antiferromagnetic", "kind_of_order_is_decided_in_this_method": false}, "notes_on_the_results": {"notes": ["Another cut of this face gives 1.52 J/m², as the mean of its two sides.", "The remaining notes are on the crystal's structure and ground state.", "Its volume ends 6% larger and its cell's c ends 9% longer than in the measured structure from which it began, which is beyond the usual error.", "Learned potentials relaxed some other structures of this formula and put them higher, and DFT didn't calculate them, so one may still be lower.", "The magnetic order is undecided, since the lowest states are too close to rank with confidence. DFT often gives a metal weak moments that the real one lacks, so this one's may not be real.", "Spin–orbit coupling takes the ground state's density of states at the Fermi level from 1.56 to 2.17 per eV per atom. So large a change may come from a sharp peak, and is then unreliable.", "Spin–orbit coupling takes the ground state's largest spin moment from 0.41 to 0.26 μB."]}, "run_times": {"this_property": ["The learned potential PET-OMat, first guess at the structure, which DFT may not use (12 atoms): 8 s on 4 vCPUs (AMD EPYC).", "The learned potential PET-OMat, screening and relaxations of candidate slabs, 3 runs (at most 96 atoms): from 31 s (1 face) to 6.1 min (13 faces) on 16 vCPUs (AMD EPYC), summing to 7.8 min.", "r²SCAN relaxation in a fixed cell, 7 runs (spin-polarised, cell with vacuum): from 32 s (12 atoms, 81 k-points, 5 steps) to 14 min (60 atoms, 18 k-points, 7 steps) on 16 vCPUs, summing to 34 min.", "r²SCAN single point, 9 runs (spin-polarised): from 28 s (12 atoms, 196 k-points, cell with vacuum) to 25 min (60 atoms, 42 k-points, cell with vacuum) on 16 vCPUs, summing to 54 min.", "Together these used 26 vCPU-hours.", "These runs were for 5 cuts of its faces together."]}}